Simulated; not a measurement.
{"formula": "Cs2SrCdSb2", "space_group": "Pmc2_1", "property": "orbital make-up of the electronic states", "method": {"name": "r²SCAN+rVV10, with Löwdin's projections of the states", "program": "our DFT code", "known_error": "In our tests on 61 crystals, our DFT code and VASP agreed within 0.05 eV on a centre and 1 point on a share nine times in ten, but another choice of orbitals often changes a share by 10 to 60% of itself, and typically moves a centre by 0.1 eV, or by 0.3 for an early metal's d and 0.7 for a metal's p."}, "notes": ["Our DFT code projects the states on free atoms' orbitals, made orthogonal by Löwdin's method, and our own script averages over energy, so counts and shares are approximate.", "A shell's centre is the mean energy of the middle 80% of its filled states, over all its element's atoms, and its marks are the means around their 10% and 90% points. Its count includes its share of the bonds, so a formally empty shell has one too.", "In our tests against measurement (in arXiv:1505.05245 and arXiv:2007.11150), r²SCAN put the d states of Zn and Cd 1.6 to 3.2 eV too high.", "Energies are from the valence-band top, and states are counted down to −17 eV. A shell may have gaps between its marks, so its centre is a mean and needn't be a level. Weight in a distant band can pull a mark far out, and the centre too.", "The shares of the highest filled and the lowest empty state are means over any states that are degenerate with them. Those within 0.3 eV can differ, since a flatter band nearby can outweigh that state.", "The empty d shell of Sr is projected on for the shares, and not for the counts.", "The empty d shell of Cs isn't projected on, so the other atoms' shares take in part of that weight.", "The d shell of Sr is wide enough to take in part of the neighbours' states, so its weight in the filled states can be too high.", "These states are calculated without spin–orbit coupling, which would split Cs 5p and Sb 5p.", "The remaining notes are on the crystal's structure and ground state.", "Without spin–orbit coupling, a narrow gap in r²SCAN+rVV10 of a compound of Sb, Te, Hg or Tl can be too wide as well as too narrow.", "With spin–orbit coupling a gap in r²SCAN+rVV10 is usually too narrow, so it needn't be nearer the real one than the gap without."], "caution": "Some of these results are doubtful; see the notes after them.", "structure": {"cell": {"a": 5.084, "b": 10.579, "c": 8.264}, "sites": [["Cs", "2a", 0, 0.1597, 0], ["Cs", "2b", 0.5, 0.075, 0.3123], ["Sr", "2a", 0, 0.4639, 0.3233], ["Cd", "2b", 0.5, 0.3366, 0.6733], ["Sb", "2a", 0, 0.2138, 0.5735], ["Sb", "2b", 0.5, 0.3997, 0.0405]], "relaxed_in": "r²SCAN+rVV10", "starting_structure": "a calculated one, made by putting other elements into a structure from the Materials Project or the Crystallography Open Database and relaxing it with the learned potential PET-OMat"}, "values": {"filled_shells": {"Cs 5p": {"electrons_per_atom": 5.9, "centre_eV": -10.04, "lower_mark_eV": -10.8, "upper_mark_eV": -9.2}, "Cd 4d": {"electrons_per_atom": 10.0, "centre_eV": -8.69, "lower_mark_eV": -9.0, "upper_mark_eV": -8.1}, "Sb 5s": {"electrons_per_atom": 1.8, "centre_eV": -8.21, "lower_mark_eV": -9.7, "upper_mark_eV": -6.6}, "Sb 5p": {"electrons_per_atom": 4.8, "centre_eV": -1.26, "lower_mark_eV": -3.1, "upper_mark_eV": -0.5}}, "shares_within_0.3_eV_of_the_valence_band_top_percent": {"Sb 5p": 86, "Sr 4d": 5, "Cd 4d": 1, "the rest": 8}, "shares_within_0.3_eV_of_the_conduction_band_bottom_percent": {"Sb 5p": 18, "Sr 4d": 18, "Sb 5s": 6, "the rest": 58}, "shares_of_the_highest_filled_state_percent": {"Sb 5p": 88, "Sr 4d": 4, "Cd 4d": 1, "the rest": 7}, "shares_of_the_lowest_empty_state_percent": {"Sb 5p": 16, "Sr 4d": 16, "Sb 5s": 10, "the rest": 57}}, "ground_state": {"method": "r²SCAN+rVV10", "program": "our DFT code", "energy_above_hull_meV_per_atom": 1, "magnetic_order": "none"}, "notes_on_the_results": {"notes": ["The highest energy at which Cs 5p holds most of the states is −9.41 eV, and the next band begins 0.30 eV above that.", "The rest of the states lies in shells that aren't named, such as most elements' outer s, or in no orbital, as between the atoms. At the conduction-band bottom it is so large that the named shells are a poor description. Most metals' empty p shells aren't projected on, so their neighbours' counts and shares take in part of that weight."]}, "run_times": {"this_property": ["Our DFT code, r²SCAN+rVV10 single point with density of states, 2 runs (12 atoms, 72 k-points, 462-point k-mesh for the density of states): 88 s to 2.0 min each on 16 vCPUs (Intel Xeon).", "Of these, the runs added for the analysis of the shells (methods run: r²SCAN+rVV10) used 23 vCPU-minutes.", "Of these, the runs added for the analysis of the band edges (methods run: r²SCAN+rVV10) used 33 vCPU-minutes.", "A calculation may also rest on runs that weren't added for it."]}}